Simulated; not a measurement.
{"formula": "C12I4F6", "space_group": "P2_12_12", "property": "orbital make-up of the electronic states", "method": {"name": "r²SCAN+rVV10, with Löwdin's projections of the states", "program": "our DFT code", "known_error": "In our tests on 61 crystals, our DFT code and VASP agreed within 0.05 eV on a centre and 1 point on a share nine times in ten, but another choice of orbitals often changes a share by 10 to 60% of itself, and typically moves a centre by 0.1 eV, or by 0.3 for an early metal's d and 0.7 for a metal's p."}, "notes": ["Our DFT code projects the states on free atoms' orbitals, made orthogonal by Löwdin's method, and our own script averages over energy, so counts and shares are approximate.", "A shell's centre is the mean energy of the middle 80% of its filled states, over all its element's atoms, and its marks are the means around their 10% and 90% points. Its count includes its share of the bonds, so a formally empty shell has one too.", "What a shell has below the lowest energy that is counted, as in the 2s bands of N, O and F, is left out, so its count can be short.", "Energies are from the valence-band top, and states are counted down to −12 eV. A shell may have gaps between its marks, so its centre is a mean and needn't be a level. Weight in a distant band can pull a mark far out, and the centre too.", "The shares of the highest filled and the lowest empty state are means over any states that are degenerate with them. Those within 0.3 eV can differ, since a flatter band nearby can outweigh that state.", "The rest of the states lies in shells that aren't named, such as most elements' outer s, or in no orbital, as between the atoms.", "These states are calculated without spin–orbit coupling, which would split I 5p.", "The remaining notes are on the crystal's structure and ground state.", "In a crystal of molecules, the gap in r²SCAN+rVV10 was typically 35 to 45% narrower than by G₀W₀ in our tests."], "structure": {"cell": {"a": 8.039, "b": 23.036, "c": 4.251}, "sites": [["C", "4c", 0.0163, 0.1328, 0.2772], ["C", "4c", 0.0289, 0.9696, 0.1512], ["C", "4c", 0.0672, 0.0752, 0.2768], ["C", "4c", 0.1358, 0.8543, 0.1396], ["C", "4c", 0.1822, 0.9537, 0.0229], ["C", "4c", 0.2378, 0.8966, 0.0107], ["I", "4c", 0.0358, 0.3748, 0.1934], ["I", "4c", 0.1579, 0.198, 0.4808], ["F", "4c", 0.1855, 0.7991, 0.1309], ["F", "4c", 0.2126, 0.0618, 0.4073], ["F", "4c", 0.2222, 0.495, 0.0988]], "relaxed_in": "r²SCAN+rVV10", "starting_structure": "a measured one from the Crystallography Open Database"}, "values": {"filled_shells": {"C 2p": {"electrons_per_atom": 2.4, "centre_eV": -5.48, "lower_mark_eV": -9.9, "upper_mark_eV": -0.9}, "I 5p": {"electrons_per_atom": 4.8, "centre_eV": -1.55, "lower_mark_eV": -4.5, "upper_mark_eV": -0.2}, "F 2p": {"electrons_per_atom": 5.2, "centre_eV": -6.21, "lower_mark_eV": -9.5, "upper_mark_eV": -3.6}}, "shares_within_0.3_eV_of_the_valence_band_top_percent": {"I 5p": 56, "C 2p": 37, "F 2p": 7, "the rest": 1}, "shares_within_0.3_eV_of_the_conduction_band_bottom_percent": {"C 2p": 41, "I 5p": 32, "F 2p": 5, "the rest": 22}, "shares_of_the_highest_filled_state_percent": {"I 5p": 69, "C 2p": 25, "F 2p": 5, "the rest": 1}, "shares_of_the_lowest_empty_state_percent": {"I 5p": 43, "C 2p": 25, "F 2p": 4, "the rest": 28}}, "ground_state": {"method": "r²SCAN+rVV10", "program": "our DFT code", "energy_above_hull_meV_per_atom": 333, "magnetic_order": "none"}, "run_times": {"this_property": ["Our DFT code, r²SCAN+rVV10 single point with density of states (44 atoms, 54 k-points, 273-point k-mesh for the density of states): 4.2 min on 16 vCPUs (Intel Xeon)."]}}